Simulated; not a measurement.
{"formula": "MnB4", "space_group": "Pnnm", "property": "the elastic constants, and the bulk, shear and Young's moduli, in a hybrid", "method": {"name": "small strains in a hybrid, starting from the crystal as relaxed in HSEsol", "program": "dft", "run_in": "HSEsol", "in_general": "The crystal is strained slightly along each independent direction, in the hybrid that relaxed it and its own magnetic order. Each cell's atoms are relaxed on a coarse k-mesh, and r²SCAN's change of stress on a fine one corrects for that, except in a magnetic or correlated insulator, or where a strain nearly closes r²SCAN's gap. The moduli are Hill's means at 0 K. The DFT code relaxes the crystal and each strained cell's atoms, and gives the stresses. Our own scripts combine them and fit the constants.", "caveats": ["Those differ slightly, which adds to the error of any difference between the runs, and can by itself fail a check."]}, "caution": "Some of these results are doubtful; see the notes after them.", "values": {"bulk_modulus_in_GPa": 301, "shear_modulus_in_GPa": 286, "Young's_modulus_in_GPa": 651}, "structure": {"cell": {"a": 4.529, "b": 5.312, "c": 2.911}, "sites": [["Mn", "2a", 0, 0, 0], ["B", "4g", 0.1652, 0.3729, 0], ["B", "4g", 0.238, 0.6858, 0]], "relaxed_in": "HSEsol", "starting_structure": "a calculated one from the Materials Project"}, "notes_on_the_results": {"notes": ["The DFT code strained the relaxed crystal in HSEsol. Its largest moment is 0.85 μB. Its stresses are corrected for a coarse k-mesh by runs of r²SCAN. r²SCAN has next to no gap there, so a second coarse mesh checks that correction. HSE06 is poor for d metals. In a magnetic alloy or element, HSEsol has several states of the d orbitals, and one of lower symmetry may lie below this one. In our tests in HSE06 one did in four of eight such metals, by 0.04 to 0.21 eV per atom.", "Elastic constants in GPa (atoms relaxed under strains of about 2%, x along a and y in the plane of a and b, averaged over magnetic domains): C₁₁ = 603, C₁₂ = 84.8, C₁₃ = 119, C₂₂ = 988, C₂₃ = 96.4, C₃₃ = 574, C₄₄ = 272, C₅₅ = 279, C₆₆ = 280.", "A polycrystal, by Hill's mean: bulk modulus 301 GPa, shear modulus 286 GPa, Young's modulus 651 GPa, Poisson's ratio 0.14.", "With 144 k-points on the coarse mesh in place of 96, the bulk and shear moduli are 301 and 286 GPa, and single strains' stiffnesses move by up to 1%.", "Held at HSEsol's lattice and not its own, and with its atoms relaxed, r²SCAN gives a bulk modulus of 313 GPa and a shear modulus of 280 GPa."], "on_the_method": {"caveats": ["The DFT code strained the relaxed crystal in HSEsol. Its largest moment is 0.85 μB. Its stresses are corrected for a coarse k-mesh by runs of r²SCAN.", "With 144 k-points on the coarse mesh in place of 96, the bulk and shear moduli are 301 and 286 GPa, and single strains' stiffnesses move by up to 1%.", "r²SCAN has next to no gap there, so a second coarse mesh checks that correction. HSE06 is poor for d metals. In a magnetic alloy or element, HSEsol has several states of the d orbitals, and one of lower symmetry may lie below this one. In our tests in HSE06 one did in four of eight such metals, by 0.04 to 0.21 eV per atom."]}}, "run_times": {"this_calculation": ["r²SCAN relaxation in a fixed cell for the elastic constants, 10 runs (20 atoms, 11×11×11 k-mesh, spin-polarised): from 4.3 min to 16 min (both of those: 4 steps) on 16 vCPUs, summing to 77 min.", "HSEsol relaxation in a fixed cell for the elastic constants, 9 runs (20 atoms, 96 k-points, spin-polarised): from 8.1 min (3 steps) to 17 min (4 steps) on 16 vCPUs, summing to 1.7 h.", "r²SCAN single point for the elastic constants, 17 runs (20 atoms, spin-polarised): from 6 s (96 k-points) to 30 s (144 k-points) on 16 vCPUs, summing to 2.5 min.", "r²SCAN single point for the elastic constants, 9 runs (20 atoms, 11×11×11 k-mesh, spin-polarised): 1.7 to 3.6 min each on 16 vCPUs, summing to 19 min.", "HSEsol single point for the elastic constants, 8 runs (20 atoms, 144 k-points, spin-polarised): 6.4 to 20 min each on 16 vCPUs, summing to 83 min.", "Together these used 76 vCPU-hours."]}}